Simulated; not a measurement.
{"formula": "Cs2BH4", "space_group": "P2_1/m", "property": "band gap", "method": {"name": "HSE06, without phonons or spin–orbit coupling", "program": "dft", "known_error": "In our tests HSE06 closed several narrow gaps, of up to 0.3 eV, and an optical one of 0.75 eV. A zero can also be false where the real crystal has a lower symmetry."}, "structure": {"cell": {"a": 8.79, "b": 5.107, "c": 9.578, "beta": 107.32}, "sites": [["Cs", "2e", 0.0057, 0.25, 0.2607], ["Cs", "2e", 0.4907, 0.25, 0.7351], ["B", "2e", 0.7527, 0.25, 0.5015], ["H", "2e", 0.7086, 0.25, 0.3673], ["H", "2e", 0.899, 0.25, 0.5457], ["H", "4f", 0.2986, 0.5535, 0.4538]], "relaxed_in": "r²SCAN+rVV10", "starting_structure": "a calculated one from the Alexandria database"}, "values": {"band_gap_eV": 0.0}, "ground_state": {"method": "r²SCAN+rVV10", "program": "dft", "energy_above_hull_meV_per_atom": 28, "band_gap_eV": 0.0, "magnetic_order": "none"}, "run_times": {"this_property": ["HSE06 single point with band energies (14 atoms, 48 k-points, bands at 8 k-points): 22 s on 32 vCPUs (AMD EPYC)."]}}